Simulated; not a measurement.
{"formula": "CoGeOSe", "space_group": "Pca2_1", "property": "altermagnetism and spin splitting", "method": {"name": "r²SCAN", "program": "dft", "known_error": "Its classing of a given order agreed with a second analysis for all 137 antiferromagnets in our tests, so it is as sure as the calculated order and structure."}, "notes": ["In the calculated order, spins are opposed in half of the Co–Co pairs at 3.69 Å and in half at 3.80 Å. The real crystal's pattern can be another.", "The remaining notes are on the crystal's structure and ground state.", "r²SCAN can choose the wrong magnetic order, or give one to a crystal that really has none.", "r²SCAN puts the magnetic metals Cr, Fe and Co too low in energy beside many of their compounds, so this crystal's energy above the hull may be too high."], "caution": "The crystal's structure or ground state is in some doubt; see the notes after the results.", "values": {"is_altermagnet": false, "largest_spin_moment_within_a_sphere_μB": 2.22, "best_other_order_less_best_altermagnet_meV_per_magnetic_atom": -17}, "structure": {"cell": {"a": 7.875, "b": 6.827, "c": 5.565}, "sites": [["Co", "4a", 0.0957, 0.1546, 0], ["Ge", "4a", 0.106, 0.613, 0.1048], ["O", "4a", 0.0251, 0.413, 0.8973], ["Se", "4a", 0.0998, 0.1186, 0.4282]], "relaxed_in": "r²SCAN", "starting_structure": "a calculated one from the Open Quantum Materials Database"}, "ground_state": {"method": "r²SCAN", "program": "dft", "energy_above_hull_meV_per_atom": 234, "magnetic_order": "antiferromagnetic"}, "notes_on_the_results": {"notes": ["It isn't an altermagnet, since a translation takes one spin's atoms to the other's, which makes the two spins' bands the same at every k-point. Of the orders that were searched, the best altermagnet lies 17 meV per Co higher. That compares the best order of each sort on the structure and k-points of the search's rougher runs, and so leaves out what each gains by relaxing.", "The remaining notes are on the crystal's structure and ground state.", "In its magnetic order, a distortion shifts atoms by up to 0.01 Å, which is averaged out in the structure that is given.", "Without a U, the gap in r²SCAN of a compound with moments on an open d shell can be several times too narrow."]}}